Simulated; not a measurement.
{"formula": "ZrVW", "space_group": "Imma", "property": "optical response and colour of a metal", "method": {"name": "r²SCAN", "program": "dft", "known_error": "In our tests on 21 metals, its reflectance near 633 nm missed the measured one by 4 percentage points in the median, but by 19 to 28 in copper, TiN and AuAl₂, and in an earlier test by 38 in VN."}, "notes": ["The spectrum is that of independent particles, without local fields or spin–orbit coupling. The free electrons' damping isn't calculated, but taken as 0.1 eV. The transitions between bands are smeared by 0.1 eV, and their lifetimes, which would smooth peaks and dips, are left out.", "A reflectance is a flat surface's at normal incidence, and the colour is that of its mirror reflection in daylight. They and ε are means over polarisations. The film is free-standing and has that mean ε, and the sunlight is AM1.5G. The sphere is far smaller than the wavelength, and a value for a range is a mean over photon energy.", "These are the figures of the magnetic order that is given, and can change much with that order. The plasma energy and colour can be far off if the moments are false.", "The lowest plasmon is taken as the first energy at which ε₁ rises through zero with an ε₂ under 2, or under 5 if that zero is sharp. The strongest peak of energy loss can lie far higher. Over 8 eV ε₁ often grazes zero, so the plasmon can be many eV wide, and another zero could have counted. Its energy hasn't been tested against measurement."], "caution": "The crystal's structure or ground state is in some doubt; see the notes after the results.", "values": {"unscreened_plasma_energy_of_free_electrons_eV": 4.03, "least_unscreened_plasma_energy_over_polarisations_eV": 3.47, "polarisation_of_plasmon_and_onset": "along a", "lowest_plasmon_eV": 10.01, "interband_onset_eV": null, "reflectance_percent": {"450 nm": 60, "550 nm": 64, "633 nm": 61, "650 nm": 61}, "permittivity_at_633_nm": {"ε1": 4.8, "ε2": 37}, "interband_ε2": {"0.5 eV": 89, "0.75 eV": 54, "1 eV": 37, "1.25 eV": 34, "1.5 eV": 33, "2 eV": 37, "3 eV": 20, "5 eV": 12}, "colour_CIELAB": {"L*": 83, "a*": -2, "b*": 2, "C*": 3}, "sunlight_absorbed_by_an_opaque_piece_percent": 37, "daylight_through_a_10_nm_film_percent": 12, "width_of_hyperbolic_range_eV": 0.0, "absorption_of_a_small_sphere_in_water_um2_per_um3": {"400 to 700 nm": 10, "700 to 1350 nm": 3.8}, "mean_interband_ε2_from_800_to_2500_nm": 45}, "structure": {"cell": {"a": 5.272, "b": 5.334, "c": 7.453}, "sites": [["Zr", "4e", 0, 0.25, 0.625], ["V", "4a", 0, 0, 0], ["W", "4c", 0.25, 0.25, 0.25]], "relaxed_in": "r²SCAN", "starting_structure": "a calculated one from the Materials Project"}, "ground_state": {"method": "r²SCAN", "program": "dft", "energy_above_hull_meV_per_atom": 11, "magnetic_order": "antiferromagnetic", "kind_of_order_is_decided_in_this_method": false}, "notes_on_the_results": {"notes": ["The free electrons' plasma energy is 4.03 eV (4.9 along a, 3.5 along b and 3.6 along c). The plasmon is given for light polarised along a, where the crystal conducts best. That polarisation's ε₁ first rises through zero at 1.36 eV, but with an ε₂ of 32 that is too damped to count as a plasmon. The lowest zero that is sharp, or has little loss, is the plasmon at 10.01 eV.", "For light polarised along a, the ε₂ of the transitions between bands is already over 1 at 0.3 eV, the lowest energy that is looked at, so no onset is given. A clear window, in which it stays under 1 just above the plasmon, is looked for only where the plasmon lies under 5 eV.", "The absorption of a small sphere of it in water has no strong, clear peak between 0.5 and 5 eV, but rises to 44 μm² per μm³ by 5 eV. The sphere's plasmon needs ε₁ near −3.5 and a small ε₂.", "From 0.96 eV to 1.35 eV, ε₁ is negative for one polarisation and positive for another, and that is the widest of several such stretches. But to count as hyperbolic it has to be larger in size than ε₂ in both, and no such range is 0.05 eV wide. Within that stretch it comes nearest at 1.10 eV, where ε is −6.9 + 36i along a, 6.4 + 35i along b and 2.8 + 38i along c.", "The remaining notes are on the crystal's structure and ground state.", "The magnetic order is undecided, since the lowest states are too close to rank with confidence. DFT often gives a metal weak moments that the real one lacks, so this one's may not be real."]}, "run_times": {"this_property": ["r²SCAN single point with independent-particle optics (6 atoms, 10×10×10 k-mesh, 103 bands, k·p interpolation between the k-points, spin-polarised): 90 s on 16 vCPUs (AMD EPYC)."]}}